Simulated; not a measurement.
{"formula": "PbSn5Br12", "space_group": "C2/m", "property": "orbital make-up of the electronic states", "method": {"name": "r²SCAN+rVV10, with Löwdin's projections of the states", "program": "our DFT code", "known_error": "In our tests on 61 crystals, our DFT code and VASP agreed within 0.05 eV on a centre and 1 point on a share nine times in ten, but another choice of orbitals often changes a share by 10 to 60% of itself, and typically moves a centre by 0.1 eV, or by 0.3 for an early metal's d and 0.7 for a metal's p."}, "notes": ["Our DFT code projects the states on free atoms' orbitals, made orthogonal by Löwdin's method, and our own script averages over energy, so counts and shares are approximate.", "A shell's centre is the mean energy of the middle 80% of its filled states, over all its element's atoms, and its marks are the means around their 10% and 90% points. Its count includes its share of the bonds, so a formally empty shell has one too.", "Energies are from the valence-band top, and states are counted down to −17 eV. A shell may have gaps between its marks, so its centre is a mean and needn't be a level. Weight in a distant band can pull a mark far out, and the centre too.", "The shares of the highest filled and the lowest empty state are means over any states that are degenerate with them. Those within 0.3 eV can differ, since a flatter band nearby can outweigh that state.", "The rest of the states lies in shells that aren't named, such as most elements' outer s, or in no orbital, as between the atoms.", "These states are calculated without spin–orbit coupling, which would split Br 4p, Pb 6p and Sn 5p.", "The remaining notes are on the crystal's structure and ground state.", "Without spin–orbit coupling, the gap in r²SCAN+rVV10 of a halide of Tl or Pb is typically about 10% too narrow.", "With spin–orbit coupling a gap in r²SCAN+rVV10 is usually too narrow, so it needn't be nearer the real one than the gap without."], "values": {"filled_shells": {"Pb 6s": {"electrons_per_atom": 2.0, "centre_eV": -6.91, "lower_mark_eV": -8.0, "upper_mark_eV": -1.0}, "Pb 6p": {"electrons_per_atom": 1.4, "centre_eV": null, "lower_mark_eV": null, "upper_mark_eV": -2.3}, "Sn 5s": {"electrons_per_atom": 2.0, "centre_eV": -4.9, "lower_mark_eV": -6.9, "upper_mark_eV": -0.2}, "Sn 5p": {"electrons_per_atom": 1.4, "centre_eV": null, "lower_mark_eV": null, "upper_mark_eV": -2.3}, "Br 4p": {"electrons_per_atom": 5.3, "centre_eV": -2.31, "lower_mark_eV": -4.1, "upper_mark_eV": -0.7}}, "shares_within_0.3_eV_of_the_valence_band_top_percent": {"Br 4p": 70, "Sn 5s": 28, "Sn 5p": 1, "the rest": 1}, "shares_within_0.3_eV_of_the_conduction_band_bottom_percent": {"Sn 5p": 75, "Pb 6p": 7, "Br 4p": 4, "the rest": 13}, "shares_of_the_highest_filled_state_percent": {"Br 4p": 71, "Sn 5s": 27, "the rest": 2}, "shares_of_the_lowest_empty_state_percent": {"Sn 5p": 77, "Pb 6p": 8, "the rest": 15}}, "structure": {"cell": {"a": 7.49, "b": 12.972, "c": 12.839, "beta": 101.22}, "sites": [["Pb", "2a", 0, 0, 0], ["Sn", "2d", 0, 0.5, 0.5], ["Sn", "4g", 0, 0.3333, 0], ["Sn", "4h", 0, 0.1666, 0.5], ["Br", "4i", 0.1228, 0, 0.3678], ["Br", "4i", 0.2936, 0, 0.8669], ["Br", "8j", 0.1227, 0.3332, 0.3686], ["Br", "8j", 0.2134, 0.169, 0.1331]], "relaxed_in": "r²SCAN+rVV10", "starting_structure": "a calculated one from the Alexandria database"}, "ground_state": {"method": "r²SCAN+rVV10", "program": "our DFT code", "energy_above_hull_meV_per_atom": 50, "magnetic_order": "none"}, "notes_on_the_results": {"notes": ["Part of Pb 6p lies far down, among the s bands, which pull its lower mark down to −14.6 eV, and can pull its centre too, which comes out at −4.24 eV, so neither is given as a value.", "Part of Sn 5p lies far down, among the s bands, which pull its lower mark down to −14.1 eV, and can pull its centre too, which comes out at −4.17 eV, so neither is given as a value."]}, "run_times": {"this_property": ["Our DFT code, r²SCAN+rVV10 single point with density of states (18 atoms, 48 k-points, 405-point k-mesh for the density of states): 75 s on 16 vCPUs (Intel Xeon)."]}}